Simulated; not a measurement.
{"formula": "PtS2", "space_group": "P-3m1", "property": "the electronic and static permittivities, Born charges and optical vibrations at Γ", "method": {"name": "the dielectric response, starting from the crystal as relaxed in HSEsol", "program": "our DFT code", "run_in": "HSEsol", "as_run": ["Our DFT code calculated the response to a field and the vibrations at Γ by perturbation theory in HSEsol, for the relaxed crystal."], "by_quantity": ["birefringence: HSEsol, of the electrons alone, at long wavelengths; in size", "refractive index: HSEsol, of the electrons alone, at long wavelengths"], "in_general": "Perturbation theory gives the electronic permittivity and, except in most magnets, the Born charges. Where it can't take the ground state's functional, another stands in. Harmonic vibrations give the ions' part. Against measurements, r²SCAN's electronic permittivity was typically 5% off (HSE06's 2%), at worst 31% high or 66% low, and the top frequency 3%. Across 120 crystals, r²SCAN's static permittivity was typically 4% off below 20, and 21% above. Our DFT code gives the electrons' response and force constants. A repeat uses VASP. Our own scripts take slopes where runs give only forces or Berry phases, impose symmetry and sum rules, find the modes, and apply Gonze and Lee's formulas."}, "notes": ["Our DFT code calculated the response to a field and the vibrations at Γ by perturbation theory in HSEsol, for the relaxed crystal."], "structure": {"cell": {"a": 3.511, "c": 5.551}, "sites": [["Pt", "1a", 0, 0, 0], ["S", "2d", "1/3", "2/3", 0.2187]], "relaxed_in": "HSEsol", "starting_structure": "a measured one from the Crystallography Open Database"}, "values": {"electronic_permittivity": 10.39, "static_permittivity": 11.2, "refractive_index": 3.224, "birefringence": 1.3, "lowest_optical_vibration_at_Γ_in_cm⁻¹": 329, "highest_vibration_at_Γ_without_the_longitudinal_shift_in_cm⁻¹": 354, "highest_vibration_at_Γ_with_the_longitudinal_shift_in_cm⁻¹": 355}, "notes_on_the_results": {"notes": ["Electronic permittivity ε∞, with the ions held: 12.95 in the plane of a and b and 5.28 along c, with a mean of 10.39. Well below the gap and above the vibrations, the mean gives a refractive index of 3.224, and the birefringence is 1.300, with the lower index for a field along c.", "Born charges in e, as means over directions: Pt +1.90 (principal values −0.12, +2.92 and +2.92), S −0.95 (principal values −1.46, −1.46 and +0.06).", "Static permittivity, with the ions free and the cell held: 14.2 in the plane of a and b and 5.28 along c, with a mean of 11.2. Of the 0.85 that the ions add to the mean, 0.85 comes from the vibration at 338 cm⁻¹ (kinetic energy 75% S and 25% Pt). The polar vibrations' mean frequency, weighted by what each adds and taken over inverse squares, is 338 cm⁻¹.", "Optical vibrations at Γ, without the longitudinal shift, in cm⁻¹: 329 (×2), 338* (×2), 351*, 354. Those marked * are infrared-active. The lowest one's kinetic energy is 100% S, and the highest one's 100% S. With the field that a long polar wave brings, the highest frequency in any direction is 355 cm⁻¹, and that vibration's kinetic energy is 75% S and 25% Pt."]}, "run_times": {"this_calculation": ["Our DFT code, HSEsol DFPT Γ-point phonons with their ground state (3 atoms, 450 k-points): 2.9 min on 16 vCPUs (Intel Xeon).", "Our DFT code, HSEsol single point (3 atoms, 144 k-points): 5 s on 16 vCPUs (AMD EPYC).", "Our DFT code, HSEsol DFPT permittivity and Born charges with their ground state (3 atoms, 144 k-points, 144-point k-mesh for the field's response in a reduced basis, 48-point k-mesh for the exact exchange in that response): 2.1 min on 16 vCPUs (AMD EPYC).", "Together these used 82 vCPU-minutes."]}}